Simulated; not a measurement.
{"formula": "Li2ZrF6", "space_group": "C2/c", "property": "relaxed structure and formation energy", "method": {"name": "r²SCAN", "program": "dft", "known_error": "On oxides and halides in our tests, it missed measured formation enthalpies by 0.07 eV per atom and volumes by 1% on average. Its competing phases and elements may have used any of our builds. Put on one zero, their energies agreed within 0.13 meV per atom in nine of ten, but about one magnetic run in fifty ended in another state."}, "notes": ["A learned potential took the relaxation's first steps, and DFT finished it. No distortion of lower symmetry was looked for, except any that an order of spins or orbitals brings, so the crystal may be unstable against one.", "The hull is built from a list of measured and predicted phases of these elements, in the same method. Most of those were relaxed by a learned potential and then loosely by DFT, which in a few left the potential's cell as it was.", "In our tests the cohesive energies of 22 transition metals missed by 0.4 eV per atom on average, and a compound carries its elements' errors in proportion.", "A label such as F1 counts that element's sites, in the structure's order.", "The formation energy is relative to bcc Li, ω-Zr (lower in r²SCAN than its usual form) and F₂ molecules.", "The gap of a halide in r²SCAN is typically 25 to 35% too narrow, by our tests."], "caution": "Some of these results are doubtful; see the notes after them.", "structure": {"cell": {"a": 10.033, "b": 7.813, "c": 5.101, "beta": 113.93}, "sites": [["Li", "8f", 0.2145, 0.0815, 0.4064], ["Zr", "4e", 0, 0.6823, 0.25], ["F", "8f", 0.1222, 0.4507, 0.1482], ["F", "8f", 0.1276, 0.124, 0.0024], ["F", "8f", 0.1267, 0.2413, 0.5503]], "relaxed_in": "r²SCAN", "before_relaxation": {"source": "a calculated one from the Materials Project", "space_group": "C2/c", "cell": {"a": 10.295, "b": 7.951, "c": 5.189, "beta": 113.97}, "sites": [["Li", "8f", 0.2156, 0.0808, 0.4098], ["Zr", "4e", 0, 0.6827, 0.25], ["F", "8f", 0.1207, 0.4506, 0.1478], ["F", "8f", 0.1252, 0.1248, 0.0035], ["F", "8f", 0.1283, 0.2417, 0.5573]]}}, "values": {"formation_energy_eV_per_atom": -3.655, "energy_above_hull_meV_per_atom": 37, "cohesive_energy_eV_per_atom": 5.22, "band_gap_eV": 6.38, "gap_is_direct": true, "least_direct_gap_eV": 6.38, "density_g_per_cm3": 3.98, "volume_Å3_per_atom": 10.15, "magnetic_order": "none", "dimensions_of_bonding": 3, "is_polar": false, "nearest_neighbours_Å": {"Li–F": 1.84, "Zr–F": 2.02}, "neighbours": {"Li": "6 F at 1.84 to 2.21 Å [LiF₆ octahedron, uneven bonds, angles 74 to 111°]", "Zr": "8 F at 2.02 to 2.36 Å", "F1": "2 Li at 2.04 and 2.21 Å and 2 Zr at 2.17 and 2.36 Å", "F2": "2 Li at 1.91 and 1.98 Å and 1 Zr at 2.06 Å", "F3": "2 Li at 1.84 and 2.05 Å and 1 Zr at 2.02 Å"}, "shortest_distances_of_other_pairs_Å": {"Li–Li": 2.79, "Li–Zr": 3.36, "Zr–Zr": 3.82}, "lowest_mixture_of_other_formulas": [{"formula": "Li4ZrF8", "space_group": "Pnma", "share_of_atoms": 0.722, "formation_energy_eV_per_atom": -3.538, "structure_is_from": "the Materials Project"}, {"formula": "ZrF4", "space_group": "P2_1/c", "share_of_atoms": 0.278, "formation_energy_eV_per_atom": -4.045, "structure_is_from": "the Materials Project"}], "energy_above_that_mixture_meV_per_atom": 24}, "measured": ["Measured on Li2ZrF6 (P-31m): volume 11.12 Å³/atom (diffraction).", "Measured on Li2ZrF6 (P-31m): volume 11.09 Å³/atom (diffraction)."], "notes_on_the_results": {"notes": ["Through its 6 F, Li shares edges with 3 Li and 2 Zr, and corners with 4 Zr. Through its 8 F, Zr shares edges with 4 Li and 2 Zr, and corners with 8 Li.", "The crystal lies 37 meV per atom above another structure of this formula, a measured one (COD 8100295) in space group P2_1/c. That structure has a formation energy of −3.692 eV per atom and 10.6 Å³ per atom, and is listed with 36 atoms in its primitive cell. On its own mesh of k-points, that structure's gap is 7.0 eV in r²SCAN.", "No moments survive from a start with parallel spins.", "The band gap is direct, at Γ."]}, "run_times": {"relaxation_and_ground_state": ["r²SCAN single point (18 atoms, 60 k-points, spin-polarised): 15 s on 4 vCPUs (AMD EPYC).", "r²SCAN single point (18 atoms, 224 k-points): 8 s on 16 vCPUs (AMD EPYC).", "r²SCAN relaxation (18 atoms, 60 k-points, 6 steps): 8 s on 16 vCPUs (AMD EPYC).", "r²SCAN single point with band energies (18 atoms, 60 k-points, bands at 89 k-points): 9 s on 16 vCPUs (AMD EPYC).", "r²SCAN single point with band energies (18 atoms, 60 k-points, bands at 10 k-points): 10 s on 4 vCPUs (AMD EPYC).", "Together these used 8.3 vCPU-minutes."]}}